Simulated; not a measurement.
{"formula": "SrMn4S8", "space_group": "R-3m", "property": "electric field gradients and quadrupole couplings", "method": {"name": "r²SCAN", "program": "dft", "known_error": "In our tests on 74 crystals, none a known magnet or with a U, 83 quadrupole couplings lay typically 10% from the measured ones, but small ones can be far off, and in four salts with nearly degenerate d orbitals Fe's Mössbauer splittings were mostly 1.6 to 3 times too large."}, "notes": ["The gradients are for atoms at rest. Vzz is the tensor's principal value of largest size. A coupling is the size of eQVzz/h, for the isotope's tabulated quadrupole moment Q (Stone, IAEA, INDC(NDS)-0833, 2021). A site's number counts its element's sites in the structure's order.", "The gradients are those of the magnetic state, whose order, uneven filling of the orbitals or slight distortion can give a site a gradient or an asymmetry that the structure's symmetry forbids. Where it makes a site's atoms differ, the largest is given. An NQR line leaves out the hyperfine field of that order, which would split it.", "The remaining notes are on the crystal's structure and ground state.", "Without a U, r²SCAN can turn an insulating sulfide or selenide with moments into a metal, as r²SCAN did GaV₄S₈ in our tests, though most such metals had no gap in HSE06 either.", "r²SCAN can give a metal moments that are too large, or that the real one lacks, and can choose the wrong order."], "caution": "Some of these results are doubtful; see the notes after them.", "structure": {"cell": {"a": 6.92, "c": 21.363}, "sites": [["Sr", "3a", 0, 0, 0], ["Mn", "3b", 0, 0, 0.5], ["Mn", "9d", 0.5, 0, 0.5], ["S", "6c", 0, 0, 0.2275], ["S", "18h", 0.1715, 0.8285, 0.5614]], "relaxed_in": "r²SCAN", "starting_structure": "a calculated one, made by putting other elements into a structure from the Materials Project or the Crystallography Open Database and relaxing it with the learned potential PET-OMat"}, "values": {"sites": {"Sr": {"Vzz_1e21_V_per_m2": -8.39, "asymmetry": 0.0, "isotope": "87Sr", "quadrupole_coupling_size_MHz": 61.9, "highest_NQR_line_MHz": 10.3}, "Mn1": {"Vzz_1e21_V_per_m2": 0.97, "asymmetry": 0.0, "Vzz_axis": "along c", "isotope": "55Mn", "quadrupole_coupling_size_MHz": 7.74, "highest_NQR_line_MHz": 2.32}, "Mn2": {"Vzz_1e21_V_per_m2": 0.43, "asymmetry": 0.19, "Vzz_axis": "at 68° to its shortest bond (to S)", "isotope": "55Mn", "quadrupole_coupling_size_MHz": 3.45, "highest_NQR_line_MHz": 1.03}, "S1": {"Vzz_1e21_V_per_m2": -2.68, "asymmetry": 0.0, "isotope": "33S", "quadrupole_coupling_size_MHz": 4.51, "highest_NQR_line_MHz": 2.25}, "S2": {"Vzz_1e21_V_per_m2": -5.5, "asymmetry": 0.45, "isotope": "33S", "quadrupole_coupling_size_MHz": 9.23, "highest_NQR_line_MHz": 4.77}}}, "ground_state": {"method": "r²SCAN", "program": "dft", "energy_above_hull_meV_per_atom": 35, "magnetic_order": "ferrimagnetic", "kind_of_order_is_decided_in_this_method": false}, "notes_on_the_results": {"notes": ["At Mn2, a coarser mesh of k-points changes the gradient by 7%.", "By Löwdin's projections, Mn1's d orbitals hold 5.37 electrons, and dxy + dx²−y² − (dxz + dyz)/2 − dz² is +0.02, with z along the axis of Vzz; Mn2's d orbitals hold 5.39 electrons, and dxy + dx²−y² − (dxz + dyz)/2 − dz² is +0.01, with z along the axis of Vzz. These counts move charge from anions to cations, so they compare only between sites with like neighbours, and to about 0.03 electron. A positive imbalance makes Vzz more positive, but uneven p orbitals, which aren't counted, often outweigh it.", "At Sr, S1 and S2, a coarser mesh of k-points may change the gradient by up to a quarter, or by 0.04 × 10²¹ V/m² where it is small.", "The remaining notes are on the crystal's structure and ground state.", "The magnetic order is undecided, since the lowest states are too close to rank with confidence.", "The Mn ions lie on a symmetry axis and, by a rough count from the net moment, may have their d level partly filled. Uniform strains that split it led to no clearly lower state, but no run started from a Jahn–Teller distortion that alternates from ion to ion. So r²SCAN could have missed a gap that needs such a distortion, or an order of the orbitals or charges."]}, "run_times": {"this_property": ["r²SCAN single point with electric field gradients, 2 runs (13 atoms, spin-polarised): 25 s (7×7×7 k-mesh) and 34 s (675 k-points) on 16 vCPUs (AMD EPYC).", "r²SCAN single point (13 atoms, 400 k-points, spin-polarised): 32 s on 16 vCPUs (AMD EPYC).", "Together these used 24 vCPU-minutes."]}}